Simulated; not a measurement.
{"formula": "Ca2N", "space_group": "R-3m", "property": "the elastic constants, and the bulk, shear and Young's moduli", "method": {"name": "small strains, starting from the crystal as relaxed in revTPSS", "program": "VASP 6.6.1", "run_in": "revTPSS", "as_run": ["VASP strained the relaxed crystal, in revTPSS."], "by_quantity": ["bulk modulus: revTPSS, Hill's mean"], "in_general": "The cell is strained slightly along each independent direction, its atoms are relaxed, and the elastic constants are read from the stresses, in the ground state's own method and magnetic order. The moduli are Hill's means for a dense polycrystal at 0 K. They say how a perfect crystal gives at first, and nothing of when it yields or breaks. Our DFT code, VASP or ABINIT gives the forces and stresses, and our own scripts fit the constants to them. Outside our DFT code they also relax the atoms, and they correct VASP's stress for its cutoff."}, "notes": ["VASP strained the relaxed crystal, in revTPSS."], "caution": "Some of these results are doubtful; see the notes after them.", "structure": {"cell": {"a": 3.599, "c": 19.195}, "sites": [["Ca", "6c", 0, 0, 0.268], ["N", "3a", 0, 0, 0]], "relaxed_in": "revTPSS", "starting_structure": "a measured one from the Crystallography Open Database"}, "values": {"bulk_modulus_in_GPa": 35, "shear_modulus_in_GPa": 16, "Young's_modulus_in_GPa": 41}, "notes_on_the_results": {"notes": ["Elastic constants in GPa (atoms relaxed under strains of about 2%, x along a and y in the plane of a and b): C₁₁ = 104, C₁₂ = 27.9, C₁₃ = 5.6, C₃₃ = 54.6, C₄₄ = 3.7, C₁₄ = −1.4.", "A polycrystal, by Hill's mean: bulk modulus 35.2 GPa, shear modulus 15.9 GPa, Young's modulus 41.5 GPa, Poisson's ratio 0.30. The crystal is so anisotropic that the mean is only a rough guide, since Reuss's and Voigt's bounds put the shear modulus between 7.9 and 23.9 GPa."]}, "run_times": {"this_calculation": ["The learned potential PET-OMat, finite-difference Hessian to precondition DFT's relaxation, 4 runs (3 atoms): 10 s each on 4 vCPUs (AMD EPYC), summing to 40 s.", "VASP, revTPSS relaxation in a fixed cell for the elastic constants, 4 runs (3 atoms, 21×21×21 k-mesh): from 21 min (3 steps) to 53 min (4 steps) on 32 vCPUs (AMD EPYC), summing to 2.4 h.", "Together these used 77 vCPU-hours."]}}